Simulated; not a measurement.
{"material": "amorphous SiO₂/largely crystalline HfO₂ with an oxide layer of 50% Mg and 50% Sm", "family": "dipole layers between amorphous silica and largely crystalline hafnia", "design": {"dopant": "Mg", "codopant": "Sm", "share": 50}, "added_cations_1e14_per_cm2": {"Mg": 3.63, "Sm": 3.63}, "method": "Learned potentials made this structure. NEP89 quenched the two films, and PET-MAD relaxed them, and then, with every mass set to 25 u, melted the middle of the stack at 5000 K, held it at 3200 K for 4.5 ps, cooled it to 1400 K in 9 ps and then to 100 K, and relaxed it. r²SCAN in our DFT code at 500 eV (PAW, Γ point, dipole correction) then relaxed it for up to 12 steps, towards 0.12 eV/Å. Atoms tagged 0 stayed where the potentials put them, and those tagged 2 moved as one body. The undoped stacks' and crystalline oxides' values were calculated beforehand in our DFT code, with the same PAW files. A threshold shift is the vacuum step of a blank, which is the same stack with a layer of HfO₂, less this stack's. The learned potential is poor for open 4f shells, so it melted Y in place of Sm, and only the DFT relaxation tells the two apart. There Sm is trivalent, with its 4f electrons held in the core, so their levels are left out of the gap.", "check_against_measurements": "This method missed its check: for six elements, differences between mean shifts were 0.32 V off, where 0.25 was allowed and predicting no change gives 0.44. That supports a large change's direction, and not its size. The other quantities are unchecked. No measured shift was compared for Sm.", "limits": "There is no silicon channel, gate metal or fixed charge, and the layer was put at the interface by hand. The potentials have no explicit long-range electrostatics. PET-MAD's energies favour large dipoles more than r²SCAN's do, so it probably exaggerates differences between layers. The slab's free faces can set its gap. The melt's height is fixed by an assumed volume for each oxide, which the added thickness mostly repeats.", "note": "This is one small glass. Its step scatters from glass to glass by 0.6 to 1.2 V, depending on the layer, so only the mean of many is a prediction. A state's shares are as our DFT code divides it among the atoms, and another division would give other shares.", "caution": "Some of these results are doubtful; see the notes after them.", "zero_of_the_shifts": "The blank only adds HfO₂ to HfO₂, which should shift nothing, yet its vacuum step lies 0.26 ± 0.05 V from that of the stack with no layer, for an unknown cause. So the zero of these shifts is unsure by about that much, and those from the blank were mostly more negative than the measured ones.", "threshold_shift_of_all_cells_V": {"mean": -0.436, "standard_error": 0.072, "cells": 128, "mean_from_the_stack_with_no_layer": -0.172}, "r2SCAN": {"vacuum_step_hafnia_less_silica_eV": -0.933, "slab_gap_eV": 3.821, "highest_filled_state_shares": {"O": 0.94, "Si": 0.01, "Hf": 0.04, "Mg": 0.0, "Sm": 0.01}, "lowest_empty_state_shares": {"O": 0.55, "Si": 0.45, "Hf": 0.0, "Mg": 0.0, "Sm": 0.0}, "threshold_shift_V": -0.711, "largest_force_left_eV_per_angstrom": 0.113, "dopants": {"Mg": {"effective_coordination_number": 4.98, "oxygen_bond_angstrom": 2.082, "share_of_its_oxygens_on_Si": 0.32, "share_of_its_oxygens_on_Hf": 0.79}, "Sm": {"effective_coordination_number": 4.87, "oxygen_bond_angstrom": 2.307, "share_of_its_oxygens_on_Si": 0.58, "share_of_its_oxygens_on_Hf": 0.47}}, "Si_O_Si_bridges": 42, "oxygens_on_one_Si": 12, "O_O_bonds": 0}, "structure_from_the_learned_potentials": {"cell_angstrom": [10.5, 10.5, 28.0], "elements": "O Si Si O O Si Si O O Si O O Si O O O O O Si O O O O O O O O O Si O O Si O O O Si Si O O O Si O O O Si O O Si O O Si Si Si O Si O O O O Si O O Si Si Si O Si Si O O O O O O Hf O Hf Hf O O O O Hf Hf O Hf O O O O O O Hf Hf O O Hf Hf O O Hf O O Hf Hf O O O O Hf Hf O O Hf O O Hf O O O O O Hf O O Hf O Hf O Hf O O O O Hf O O O Hf O O O O Hf O Mg O O Sm O O Sm Sm Mg O Sm Mg O O O Mg O", "tags": "011101000001011010001111010101010000000011110111101000111001010111011001112211222121221112221211221122122221111211211122121212111222221211221121111111111111111111", "positions_angstrom": [[0.079, 10.281, 7.409], [7.742, 5.044, 13.261], [7.27, 5.818, 10.352], [1.166, 6.138, 13.496], [1.404, 2.57, 7.206], [6.757, 3.357, 8.879], [5.028, 10.358, 6.774], [2.867, 2.865, 5.095], [10.083, 4.404, 7.429], [9.795, 4.608, 5.818], [2.537, 8.238, 8.178], [8.032, 1.306, 11.8], [1.362, 2.436, 5.584], [9.652, 7.46, 12.137], [5.939, 10.339, 11.008], [9.0, 10.304, 5.25], [8.464, 6.84, 9.988], [5.268, 10.115, 8.353], [1.043, 3.939, 8.005], [8.203, 4.44, 5.466], [8.928, 9.126, 9.073], [5.967, 6.599, 10.861], [10.073, 2.793, 11.557], [0.456, 8.245, 10.132], [4.459, 1.349, 6.47], [9.813, 0.926, 9.738], [0.972, 0.906, 5.194], [4.399, 8.356, 9.97], [0.024, 10.211, 5.772], [2.236, 3.357, 11.716], [4.045, 9.175, 6.241], [7.261, 10.349, 11.945], [6.815, 3.069, 7.25], [0.403, 8.743, 5.251], [2.076, 5.134, 7.61], [9.358, 0.05, 8.462], [3.682, 5.298, 7.832], [0.218, 3.483, 5.057], [10.279, 6.094, 5.368], [7.656, 1.917, 5.131], [4.395, 6.832, 10.535], [0.307, 5.252, 11.206], [8.136, 2.817, 9.585], [7.217, 10.112, 13.546], [0.621, 7.326, 5.991], [3.918, 5.682, 9.41], [9.367, 5.238, 13.517], [4.745, 9.931, 9.9], [8.225, 9.132, 11.473], [2.228, 7.192, 5.78], [10.398, 6.074, 12.516], [4.264, 2.882, 5.941], [7.805, 0.562, 5.995], [8.265, 0.832, 7.54], [8.995, 2.005, 10.65], [5.501, 2.832, 9.699], [6.93, 4.98, 9.026], [6.435, 10.212, 5.991], [4.238, 3.925, 7.199], [3.423, 2.476, 14.687], [4.31, 6.599, 7.079], [3.522, 6.786, 11.852], [3.308, 7.849, 6.789], [0.852, 3.72, 11.087], [1.029, 8.174, 8.677], [0.987, 3.5, 9.498], [7.058, 3.302, 5.679], [9.2, 8.193, 10.507], [7.066, 3.831, 14.105], [5.545, 3.432, 5.062], [0.199, 7.421, 7.575], [6.95, 6.342, 13.877], [4.209, 8.919, 17.348], [7.568, 1.963, 16.753], [4.409, 3.688, 21.417], [0.527, 3.691, 22.892], [5.678, 8.915, 18.804], [5.704, 5.209, 15.372], [5.824, 5.443, 20.934], [3.295, 5.438, 21.129], [2.969, 0.186, 22.94], [1.992, 0.112, 19.166], [7.072, 1.937, 22.518], [0.734, 5.622, 18.814], [8.546, 5.438, 21.13], [7.073, 8.936, 22.518], [7.29, 3.627, 18.819], [4.784, 1.84, 17.371], [9.938, 5.472, 17.181], [8.218, 7.186, 22.941], [5.778, 3.691, 22.889], [5.822, 1.941, 20.932], [3.294, 6.972, 17.13], [1.824, 8.935, 22.519], [1.472, 9.834, 16.912], [10.22, 3.742, 19.175], [1.823, 5.437, 22.52], [4.41, 7.188, 21.419], [9.11, 7.771, 15.261], [9.844, 7.128, 19.19], [1.823, 1.937, 22.518], [0.528, 0.19, 22.891], [9.897, 0.178, 19.344], [9.661, 3.688, 21.418], [9.66, 7.189, 21.418], [0.527, 7.192, 22.894], [0.573, 1.942, 20.934], [4.178, 2.135, 13.327], [7.048, 7.408, 18.273], [0.313, 9.091, 15.395], [6.035, 5.344, 18.807], [3.296, 8.937, 21.13], [3.054, 1.096, 15.531], [8.8, 3.536, 17.336], [8.219, 0.186, 22.94], [2.154, 5.082, 17.462], [8.707, 7.134, 17.195], [4.714, 3.778, 19.286], [2.968, 7.184, 22.942], [3.295, 1.939, 21.128], [7.324, 5.285, 16.742], [8.545, 8.938, 21.13], [3.28, 0.417, 17.487], [2.969, 3.687, 22.943], [1.894, 7.38, 18.676], [9.659, 0.188, 21.416], [9.61, 8.955, 17.405], [6.138, 1.806, 18.707], [1.736, 7.227, 15.862], [4.408, 0.188, 21.417], [5.777, 0.192, 22.89], [0.574, 5.442, 20.935], [8.546, 1.939, 21.128], [5.777, 7.191, 22.893], [0.691, 9.061, 18.769], [0.574, 8.941, 20.934], [4.648, 0.199, 19.303], [2.223, 2.27, 17.733], [7.074, 5.437, 22.519], [5.824, 8.941, 20.935], [4.695, 7.088, 19.296], [10.034, 1.844, 17.429], [8.219, 3.687, 22.942], [0.772, 1.776, 18.944], [9.845, 0.39, 15.148], [0.758, 1.778, 15.715], [3.54, 0.398, 10.261], [4.348, 6.714, 15.198], [0.766, 4.972, 15.319], [4.359, 3.663, 15.444], [7.037, 10.446, 18.466], [2.821, 7.524, 13.728], [8.139, 1.752, 14.601], [8.766, 0.291, 17.592], [4.78, 5.436, 17.267], [4.009, 2.258, 11.205], [8.068, 8.111, 13.573], [7.663, 4.884, 11.645], [1.44, 9.131, 13.863], [9.635, 3.321, 15.457], [3.666, 3.63, 17.493], [1.9, 3.181, 14.783]]}, "structure_after_r2SCAN": {"cell_angstrom": [10.5, 10.5, 28.0], "elements": "O Si Si O O Si Si O O Si O O Si O O O O O Si O O O O O O O O O Si O O Si O O O Si Si O O O Si O O O Si O O Si O O Si Si Si O Si O O O O Si O O Si Si Si O Si Si O O O O O O Hf O Hf Hf O O O O Hf Hf O Hf O O O O O O Hf Hf O O Hf Hf O O Hf O O Hf Hf O O O O Hf Hf O O Hf O O Hf O O O O O Hf O O Hf O Hf O Hf O O O O Hf O O O Hf O O O O Hf O Mg O O Sm O O Sm Sm Mg O Sm Mg O O O Mg O", "tags": "011101000001011010001111010101010000000011110111101000111001010111011001112211222121221112221211221122122221111211211122121212111222221211221121111111111111111111", "positions_angstrom": [[0.079, 10.281, 7.409], [8.036, 5.118, 13.095], [7.447, 5.877, 10.208], [1.425, 6.38, 13.332], [1.404, 2.57, 7.206], [6.796, 3.411, 8.844], [5.028, 10.358, 6.774], [2.867, 2.865, 5.095], [10.083, 4.404, 7.429], [9.795, 4.608, 5.818], [2.537, 8.238, 8.178], [8.08, 1.262, 11.731], [1.362, 2.436, 5.584], [9.814, 7.58, 12.058], [5.946, 10.282, 10.985], [9.0, 10.304, 5.25], [8.688, 6.844, 9.891], [5.268, 10.115, 8.353], [1.043, 3.939, 8.005], [8.203, 4.44, 5.466], [8.898, 9.151, 9.057], [6.158, 6.736, 10.604], [10.003, 2.921, 11.471], [0.496, 8.422, 10.08], [4.459, 1.349, 6.47], [9.862, 0.948, 9.707], [0.972, 0.906, 5.194], [4.327, 8.354, 10.036], [0.024, 10.211, 5.772], [2.082, 3.447, 11.925], [4.045, 9.175, 6.241], [7.272, 10.323, 11.899], [6.815, 3.069, 7.25], [0.403, 8.743, 5.251], [2.076, 5.134, 7.61], [9.358, 0.05, 8.462], [3.682, 5.298, 7.832], [0.218, 3.483, 5.057], [10.279, 6.094, 5.368], [7.656, 1.917, 5.131], [4.544, 6.797, 10.477], [0.437, 5.397, 11.054], [8.133, 2.788, 9.529], [7.284, 10.091, 13.498], [0.621, 7.326, 5.991], [3.987, 5.651, 9.392], [9.652, 5.292, 13.339], [4.731, 9.922, 9.897], [8.24, 9.106, 11.432], [2.228, 7.192, 5.78], [10.637, 6.233, 12.4], [4.264, 2.882, 5.941], [7.805, 0.562, 5.995], [8.265, 0.832, 7.54], [9.002, 2.013, 10.594], [5.508, 2.961, 9.632], [7.094, 5.014, 8.904], [6.435, 10.212, 5.991], [4.238, 3.925, 7.199], [3.91, 2.405, 14.526], [4.31, 6.599, 7.079], [3.848, 6.54, 11.862], [3.308, 7.849, 6.789], [0.826, 3.816, 11.074], [1.022, 8.255, 8.625], [1.138, 3.49, 9.512], [7.058, 3.302, 5.679], [9.275, 8.24, 10.471], [7.382, 3.911, 13.956], [5.545, 3.432, 5.062], [0.199, 7.421, 7.575], [7.261, 6.416, 13.726], [4.689, 8.942, 17.139], [7.999, 2.019, 16.641], [4.98, 3.699, 21.176], [1.098, 3.702, 22.651], [6.198, 8.936, 18.572], [6.098, 5.24, 15.197], [6.396, 5.454, 20.694], [3.866, 5.448, 20.888], [3.54, 0.197, 22.699], [2.548, 0.105, 18.948], [7.644, 1.948, 22.277], [1.241, 5.631, 18.577], [9.117, 5.449, 20.889], [7.645, 8.947, 22.277], [7.84, 3.667, 18.655], [5.316, 1.919, 17.2], [10.439, 5.455, 16.936], [8.789, 7.197, 22.7], [6.349, 3.702, 22.649], [6.393, 1.952, 20.691], [3.798, 7.013, 16.946], [2.395, 8.946, 22.278], [1.837, 10.101, 16.656], [10.762, 3.757, 18.949], [2.394, 5.448, 22.279], [4.981, 7.199, 21.178], [9.463, 7.786, 15.095], [10.346, 7.084, 18.974], [2.394, 1.948, 22.277], [1.099, 0.201, 22.65], [10.434, 0.184, 19.096], [10.232, 3.699, 21.177], [10.231, 7.2, 21.177], [1.098, 7.203, 22.653], [1.144, 1.952, 20.693], [4.548, 2.208, 13.071], [7.543, 7.411, 18.064], [0.711, 9.076, 15.235], [6.561, 5.357, 18.586], [3.867, 8.948, 20.889], [3.876, 0.973, 15.306], [9.288, 3.574, 17.144], [8.79, 0.197, 22.699], [2.645, 5.128, 17.178], [9.192, 7.111, 17.006], [5.238, 3.82, 19.065], [3.539, 7.195, 22.701], [3.866, 1.95, 20.888], [7.79, 5.278, 16.555], [9.116, 8.949, 20.889], [3.84, 0.462, 17.263], [3.54, 3.698, 22.702], [2.392, 7.398, 18.463], [10.23, 0.199, 21.176], [10.151, 8.896, 17.224], [6.711, 1.808, 18.47], [2.19, 7.44, 15.692], [4.98, 0.199, 21.176], [6.348, 0.203, 22.649], [1.146, 5.453, 20.694], [9.117, 1.95, 20.887], [6.348, 7.202, 22.652], [1.244, 9.102, 18.546], [1.145, 8.952, 20.693], [5.214, 0.221, 19.066], [2.775, 2.285, 17.534], [7.645, 5.448, 22.278], [6.395, 8.952, 20.694], [5.203, 7.107, 19.055], [10.506, 1.896, 17.223], [8.79, 3.698, 22.701], [1.301, 1.772, 18.696], [10.029, 0.31, 15.089], [0.994, 1.682, 15.482], [3.527, 0.396, 10.226], [4.734, 6.736, 15.032], [1.274, 4.892, 15.052], [4.769, 3.675, 15.235], [7.569, 10.412, 18.159], [3.253, 7.778, 13.562], [8.351, 1.751, 14.428], [9.31, 0.262, 17.273], [5.259, 5.456, 17.072], [3.88, 2.414, 11.044], [8.302, 8.196, 13.512], [7.805, 4.946, 11.504], [1.73, 9.355, 13.66], [10.03, 3.288, 15.202], [4.168, 3.662, 17.301], [2.34, 2.934, 14.707]]}, "notes_on_the_results": {"known_limit": "Where our DFT code holds a lanthanide's 4f shell in the core, it uses pslibrary's PAW files with an added f projector. That projector was set by agreement with VASP, so a repeat in VASP isn't wholly independent. "}, "run_times": ["melt and quench of 2 cells with the learned potential PET-MAD, 64 runs (162 atoms): 2,073 to 5,385 s each on 4 vCPUs (AMD EPYC, Intel Xeon).", "r²SCAN relaxation in our DFT code, 128 runs (162 atoms): 126 to 837 s each on 16 vCPUs (AMD EPYC, Intel Xeon).", "HSE06 single point in our DFT code, 4 runs (162 atoms): 454 to 574 s each on 16 vCPUs (AMD EPYC)."]}